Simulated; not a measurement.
{"formula": "BaCu2Ge2", "space_group": "I4/mmm", "property": "orbital make-up of the electronic states", "method": {"name": "r²SCAN, with Löwdin's projections of the states", "program": "our DFT code", "known_error": "In our tests on 61 crystals, our DFT code and VASP agreed within 0.05 eV on a centre and 1 point on a share nine times in ten, but another choice of orbitals often changes a share by 10 to 60% of itself, and typically moves a centre by 0.1 eV, or by 0.3 for an early metal's d and 0.7 for a metal's p."}, "notes": ["Our DFT code projects the states on free atoms' orbitals, made orthogonal by Löwdin's method, and our own script averages over energy, so counts and shares are approximate.", "A shell's centre is the mean energy of the middle 80% of its filled states, over all its element's atoms, and its marks are the means around their 10% and 90% points. Its count includes its share of the bonds, so a formally empty shell has one too.", "Energies are from the Fermi level, and states are counted down to −12 eV, or −17 for Ba 5p, Ge 4s and Ge 4p. A shell may have gaps between its marks, so its centre is a mean and needn't be a level. Weight in a distant band can pull a mark far out, and the centre too.", "Densities of states are of both spins, and are converged to about 5%, except beside narrow peaks and in dips. Those at the Fermi level are averaged over about 0.1 eV, so beside a steep edge they take in its tail.", "The rest of the states lies in shells that aren't named, such as most elements' outer s, or in no orbital, as between the atoms. Most metals' empty p shells aren't projected on, so their neighbours' counts and shares take in part of that weight.", "The empty d shell of Ba is projected on for the shares, and not for the counts.", "The d shell of Ba is wide enough to take in part of the neighbours' states, so its weight at the Fermi level can be too high.", "These states are calculated without spin–orbit coupling, which would split Ba 5p."], "structure": {"cell": {"a": 4.38, "c": 10.464}, "sites": [["Ba", "2a", 0, 0, 0], ["Cu", "4d", 0, 0.5, 0.25], ["Ge", "4e", 0, 0, 0.3653]], "relaxed_in": "r²SCAN", "starting_structure": "a calculated one from the Open Quantum Materials Database"}, "values": {"filled_shells": {"Ba 5p": {"electrons_per_atom": 6.0, "centre_eV": -13.07, "lower_mark_eV": -13.4, "upper_mark_eV": -11.4}, "Cu 3d": {"electrons_per_atom": 9.7, "centre_eV": -3.1, "lower_mark_eV": -3.8, "upper_mark_eV": -2.2}, "Ge 4s": {"electrons_per_atom": 1.6, "centre_eV": -8.33, "lower_mark_eV": -10.0, "upper_mark_eV": -3.2}, "Ge 4p": {"electrons_per_atom": 3.4, "centre_eV": -2.51, "lower_mark_eV": -5.8, "upper_mark_eV": -0.5}}, "states_at_the_fermi_level_per_eV_per_atom": 0.37, "mean_states_per_eV_per_atom_in_ranges_from_the_fermi_level": {"−1.5 to 0 eV": 0.54, "−0.3 to 0 eV": 0.41, "0 to 0.3 eV": 0.37, "0 to 1.5 eV": 0.26}, "shares_at_the_fermi_level_percent": {"Ge 4p": 52, "Ba 5d": 22, "Cu 3d": 15, "Ge 4s": 4, "the rest": 7}, "states_at_the_fermi_level_per_eV_per_atom_of_its_element": {"Ba 5d": 0.41, "Cu 3d": 0.14, "Ge 4s": 0.037, "Ge 4p": 0.48}}, "ground_state": {"method": "r²SCAN", "program": "our DFT code", "energy_above_hull_meV_per_atom": 37, "magnetic_order": "none"}, "notes_on_the_results": {"notes": ["Within 1.5 eV of the Fermi level the density of states, per eV and atom and averaged over about 0.1 eV, is highest (0.70) at −0.70 eV. It stays above half of that from −2.12 to +0.53 eV, which reaches beyond those 1.5 eV. Within 1.5 eV of the Fermi level it is lowest (0.12) at +1.15 eV."]}, "run_times": {"this_property": ["Our DFT code, r²SCAN single point with density of states, 2 runs (5 atoms, 9×9×9 k-mesh, 16×16×16 k-mesh for the density of states): 34 to 39 s each on 4 vCPUs (AMD EPYC).", "Of these, the runs added for the analysis of the shells (methods run: r²SCAN) used 2.3 vCPU-minutes.", "Of these, the runs added for the analysis of the Fermi level (methods run: r²SCAN) used 2.6 vCPU-minutes.", "A calculation may also rest on runs that weren't added for it."]}}